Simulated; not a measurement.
{"formula": "Mn5Sb4", "space_group": "I4/m", "property": "a calculation that gave no result", "of": {"calculation": "magnetocrystalline anisotropy", "settings": {"functional": "r2SCAN", "self-consistent": false}}, "method": {"name": "magnetocrystalline anisotropy, for the crystal as relaxed in r²SCAN", "program": "dft"}, "notes": ["The remaining notes are on the crystal's structure and ground state.", "r²SCAN can give a metal moments that are too large, or that the real one lacks, and can choose the wrong order.", "r²SCAN's large moments on Mn made several metals' volumes over 5% too large in our tests."], "structure": {"cell": {"a": 10.09, "c": 3.976}, "sites": [["Mn", "2a", 0, 0, 0], ["Mn", "8h", 0.3133, 0.4049, 0], ["Sb", "8h", 0.0798, 0.2654, 0]], "relaxed_in": "r²SCAN", "starting_structure": "a calculated one from the Alexandria database"}, "ground_state": {"method": "r²SCAN", "program": "dft", "energy_above_hull_meV_per_atom": 68, "magnetic_order": "ferrimagnetic"}, "notes_on_the_results": {"notes": ["The anisotropy is not settled, since spin–orbit coupling cants the spins or mixes the levels too strongly for second variation to hold. Second variation gives K = 18.66 MJ/m³, which isn't given as a value. Spin–orbit coupling is added to the collinear state by second variation. In r²SCAN the spin moments within atomic spheres are Mn1 −3.95, Mn2 3.91, Sb −0.14 μB. The net spin moment gives μ₀M = 0.64 T. The finest k-mesh has 1,536 points, with 117 empty bands and a smearing of 0.1 eV."]}, "run_times": {"this_calculation": ["r²SCAN single point with force-theorem magnetic anisotropy, 2 runs (9 atoms, 192 k-points, spin-polarised): 33 s and 98 s (1,536-point k-mesh for the non-self-consistent bands) on 16 vCPUs (AMD EPYC).", "pymatgen, Ewald sums of magnetic dipoles: 3 s on 4 vCPUs (AMD EPYC).", "Together these used 35 vCPU-minutes."]}}